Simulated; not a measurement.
{"formula": "Pd3As2S8", "space_group": "P-3m1", "property": "electronic permittivity and Born charges", "method": {"name": "HSE06 perturbation theory, with the ions held, on the structure from r²SCAN+rVV10", "program": "dft", "known_error": "In our tests of HSE06 on 19 crystals without moments, the electronic permittivity was typically 2% from the measured one, and at worst 35% too low."}, "notes": ["The indices and the reflectance, at normal incidence, hold well below the gap and above the vibrations, and the polarisability is by Clausius and Mossotti's relation. A single permittivity is a mean over directions, and the single index and the reflectance follow from the mean electronic permittivity. The principal indices are listed lowest first, and the birefringence is their spread.", "Tensors have x along a and y in the plane of a and b, and a Born tensor is that of the atom at its site's listed position, with a row for each direction of the field. An element's sites are numbered in the structure's order.", "The structure's stability wasn't tested in HSE06.", "The remaining notes are on the crystal's structure and ground state.", "The gap in r²SCAN+rVV10 is typically 20 to 30% too narrow, by our tests."], "caution": "Some of these results are doubtful; see the notes after them.", "structure": {"cell": {"a": 6.901, "c": 7.436}, "sites": [["Pd", "3e", 0.5, 0, 0], ["As", "2d", "1/3", "2/3", 0.3429], ["S", "2d", "1/3", "2/3", 0.6177], ["S", "6i", 0.1751, 0.8249, 0.1769]], "relaxed_in": "r²SCAN+rVV10", "starting_structure": "a calculated one from the Open Quantum Materials Database"}, "values": {"electronic_permittivity": 6.3, "refractive_index": 2.51, "principal_refractive_indices": [2.456, 2.456, 2.615], "birefringence": 0.159, "reflectance_below_the_gap": 0.185, "electronic_polarisability_Å3_per_formula_unit": 46.8, "electronic_permittivity_tensor": [[6.03, 0, 0], [0, 6.03, 0], [0, 0, 6.84]], "born_charges_e": [{"site": "Pd", "mean": 0.26, "tensor": [[0.16, 0, 0], [0, 0.48, -0.62], [0, -0.16, 0.13]]}, {"site": "As", "mean": 2.89, "tensor": [[1.7, 0, 0], [0, 1.7, 0], [0, 0, 5.26]]}, {"site": "S1", "mean": -1.31, "tensor": [[-0.6, 0, 0], [0, -0.6, 0], [0, 0, -2.72]]}, {"site": "S2", "mean": -0.66, "tensor": [[-0.33, -0.35, -0.27], [-0.35, -0.73, 0.16], [0.23, -0.13, -0.91]]}]}, "ground_state": {"method": "r²SCAN+rVV10", "program": "dft", "energy_above_hull_meV_per_atom": 91, "magnetic_order": "none"}, "notes_on_the_results": {"notes": ["Where the gap without exact exchange is narrow or closed, as it is here, HSE06's electronic permittivity can be far off."]}, "run_times": {"this_property": ["HSE06 single point (13 atoms, 36 k-points): 28 s on 16 vCPUs (Intel Xeon).", "HSE06 DFPT permittivity and Born charges with their ground state (13 atoms, 36 k-points, further k-points of its own for the field's response): 89 s on 32 vCPUs (Intel Xeon).", "Together these used 55 vCPU-minutes."]}}